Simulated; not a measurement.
{"series": "A surface atom desorbs with its end groups (the surface: Si(100)-(2×1), with one F on each dimer atom; the site: 1; the atom's end groups: F₂; the atom's bonds to the solid: 2; the earlier steps: 1 × F₂; what leaves with it: F₂)", "what_changes": "the reacting element", "about": "These values are gathered from the members' own records, and the series may have further members that aren't given here. A pair of members is compared in the methods that have both. The methods disagree on it if two put it in opposite orders, each by more than any stated margin, and it's otherwise too close to tell if one is within that margin. Signs are counted likewise. A percentage is null where the mean size is within the margin. Agreement between methods doesn't show that they're right.", "quantities": [{"quantity": "the barrier from the lowest earlier minimum on the surface to the saddle, in eV", "methods_and_checks": ["Plane-wave PAW DFT on slabs in the DFT code, with no zero-point terms. A learned potential proposed the structures, r²SCAN+rVV10 converged them, and any other method is a single point on those. Against seven measured activation energies of eliminations from silanes, halodisilanes and germanes in the gas, r²SCAN+rVV10 with zero-point terms was off by 0.18 eV on average (8%), and missed our mark on the changes between like reactions (0.28 eV off, or about 100% of their mean size). On those molecules ωB97M-V (7%) and CCSD(T) (5%) met our marks. Taking SiF₂, SiCl₂, GeCl₂ or GeBr₂ out of a whole dimer on a perfect (100) terrace needed about twice the energy that their measured desorption temperatures imply (2.1 eV or 93% more, for an assumed prefactor of 10¹⁴ per second), which missed our mark, so a real face probably loses them by another route. RPBE has no dispersion term, so can put a state that dispersion binds, as it does a large adsorbed molecule, far too high. The methods' agreement is therefore also counted without it. A value “on a cluster” is a hybrid's on the slab, corrected to the named method on a cluster that is cut from it, and so isn't independent of that hybrid's."], "members": [{"member": "Ge", "r²SCAN+rVV10": 2.02, "HSE06-D3(BJ)": 2.11, "rev-vdW-DF2": 1.6, "RPBE": 1.59, "ωB97M-V on a cluster": 2.24}, {"member": "Si", "note": "Its own record lists a doubt. Its saddle is very loose, or another motion's.", "r²SCAN+rVV10": 2.97, "HSE06-D3(BJ)": 2.91, "rev-vdW-DF2": 2.37, "RPBE": 2.19, "ωB97M-V on a cluster": 2.73}], "agreement": {"margin": 0.03, "all methods but RPBE and ωB97M-V on a cluster": {"on_each_member's_sign": {"agree": 2, "disagree": 0}, "on_each_pair's_order": {"agree": 1, "disagree": 0}}, "all methods": {"on_each_member's_sign": {"agree": 2, "disagree": 0}, "on_each_pair's_order": {"agree": 1, "disagree": 0}}, "HSE06-D3(BJ) against r²SCAN+rVV10": {"on_each_member's_sign": {"agree": 2, "disagree": 0}, "on_each_pair's_order": {"agree": 1, "disagree": 0}, "mean_difference": 0.015, "mean_absolute_difference_as_percent_of_the_mean_size": 3.0, "mean_absolute_difference_in_changes_between_members_as_percent_of_their_mean_size": 15.8}, "rev-vdW-DF2 against r²SCAN+rVV10": {"on_each_member's_sign": {"agree": 2, "disagree": 0}, "on_each_pair's_order": {"agree": 1, "disagree": 0}, "mean_difference": -0.51, "mean_absolute_difference_as_percent_of_the_mean_size": 20.4, "mean_absolute_difference_in_changes_between_members_as_percent_of_their_mean_size": 18.9}, "RPBE against r²SCAN+rVV10": {"on_each_member's_sign": {"agree": 2, "disagree": 0}, "on_each_pair's_order": {"agree": 1, "disagree": 0}, "mean_difference": -0.605, "mean_absolute_difference_as_percent_of_the_mean_size": 24.2, "mean_absolute_difference_in_changes_between_members_as_percent_of_their_mean_size": 36.8}, "ωB97M-V on a cluster against r²SCAN+rVV10": {"on_each_member's_sign": {"agree": 2, "disagree": 0}, "on_each_pair's_order": {"agree": 1, "disagree": 0}, "mean_difference": -0.01, "mean_absolute_difference_as_percent_of_the_mean_size": 9.2, "mean_absolute_difference_in_changes_between_members_as_percent_of_their_mean_size": 48.4}}}, {"quantity": "the largest rise on the whole way from the reactants to the products, any desorption included, in eV", "methods_and_checks": ["Plane-wave PAW DFT on slabs in the DFT code, with no zero-point terms. A learned potential proposed the structures, r²SCAN+rVV10 converged them, and any other method is a single point on those. Against seven measured activation energies of eliminations from silanes, halodisilanes and germanes in the gas, r²SCAN+rVV10 with zero-point terms was off by 0.18 eV on average (8%), and missed our mark on the changes between like reactions (0.28 eV off, or about 100% of their mean size). On those molecules ωB97M-V (7%) and CCSD(T) (5%) met our marks. Taking SiF₂, SiCl₂, GeCl₂ or GeBr₂ out of a whole dimer on a perfect (100) terrace needed about twice the energy that their measured desorption temperatures imply (2.1 eV or 93% more, for an assumed prefactor of 10¹⁴ per second), which missed our mark, so a real face probably loses them by another route. RPBE has no dispersion term, so can put a state that dispersion binds, as it does a large adsorbed molecule, far too high. The methods' agreement is therefore also counted without it. A value “on a cluster” is a hybrid's on the slab, corrected to the named method on a cluster that is cut from it, and so isn't independent of that hybrid's."], "members": [{"member": "Ge", "r²SCAN+rVV10": 2.43, "HSE06-D3(BJ)": 2.41, "rev-vdW-DF2": 1.75, "RPBE": 1.59, "ωB97M-V on a cluster": 2.31}, {"member": "Si", "note": "Its own record lists a doubt.", "r²SCAN+rVV10": 3.32, "HSE06-D3(BJ)": 3.28, "rev-vdW-DF2": 2.65, "RPBE": 2.19, "ωB97M-V on a cluster": 3.06}], "agreement": {"margin": 0.03, "all methods but RPBE and ωB97M-V on a cluster": {"on_each_member's_sign": {"agree": 2, "disagree": 0}, "on_each_pair's_order": {"agree": 1, "disagree": 0}}, "all methods": {"on_each_member's_sign": {"agree": 2, "disagree": 0}, "on_each_pair's_order": {"agree": 1, "disagree": 0}}, "HSE06-D3(BJ) against r²SCAN+rVV10": {"on_each_member's_sign": {"agree": 2, "disagree": 0}, "on_each_pair's_order": {"agree": 1, "disagree": 0}, "mean_difference": -0.03, "mean_absolute_difference_as_percent_of_the_mean_size": 1.0, "mean_absolute_difference_in_changes_between_members_as_percent_of_their_mean_size": 2.2}, "rev-vdW-DF2 against r²SCAN+rVV10": {"on_each_member's_sign": {"agree": 2, "disagree": 0}, "on_each_pair's_order": {"agree": 1, "disagree": 0}, "mean_difference": -0.675, "mean_absolute_difference_as_percent_of_the_mean_size": 23.5, "mean_absolute_difference_in_changes_between_members_as_percent_of_their_mean_size": 1.1}, "RPBE against r²SCAN+rVV10": {"on_each_member's_sign": {"agree": 2, "disagree": 0}, "on_each_pair's_order": {"agree": 1, "disagree": 0}, "mean_difference": -0.985, "mean_absolute_difference_as_percent_of_the_mean_size": 34.3, "mean_absolute_difference_in_changes_between_members_as_percent_of_their_mean_size": 32.6}, "ωB97M-V on a cluster against r²SCAN+rVV10": {"on_each_member's_sign": {"agree": 2, "disagree": 0}, "on_each_pair's_order": {"agree": 1, "disagree": 0}, "mean_difference": -0.19, "mean_absolute_difference_as_percent_of_the_mean_size": 6.6, "mean_absolute_difference_in_changes_between_members_as_percent_of_their_mean_size": 15.7}}}, {"quantity": "the reaction energy, in eV", "methods_and_checks": ["Plane-wave PAW DFT on slabs in the DFT code, with no zero-point terms. A learned potential proposed the structures, r²SCAN+rVV10 converged them, and any other method is a single point on those. Against seven measured activation energies of eliminations from silanes, halodisilanes and germanes in the gas, r²SCAN+rVV10 with zero-point terms was off by 0.18 eV on average (8%), and missed our mark on the changes between like reactions (0.28 eV off, or about 100% of their mean size). On those molecules ωB97M-V (7%) and CCSD(T) (5%) met our marks. Taking SiF₂, SiCl₂, GeCl₂ or GeBr₂ out of a whole dimer on a perfect (100) terrace needed about twice the energy that their measured desorption temperatures imply (2.1 eV or 93% more, for an assumed prefactor of 10¹⁴ per second), which missed our mark, so a real face probably loses them by another route. RPBE has no dispersion term, so can put a state that dispersion binds, as it does a large adsorbed molecule, far too high. The methods' agreement is therefore also counted without it. A value “on a cluster” is a hybrid's on the slab, corrected to the named method on a cluster that is cut from it, and so isn't independent of that hybrid's."], "members": [{"member": "Ge", "r²SCAN+rVV10": 2.43, "HSE06-D3(BJ)": 2.41, "rev-vdW-DF2": 1.75, "RPBE": 0.99, "ωB97M-V on a cluster": 2.31}, {"member": "Si", "note": "Its own record lists a doubt.", "r²SCAN+rVV10": 3.32, "HSE06-D3(BJ)": 3.28, "rev-vdW-DF2": 2.65, "RPBE": 1.97, "ωB97M-V on a cluster": 3.06}], "agreement": {"margin": 0.03, "all methods but RPBE and ωB97M-V on a cluster": {"on_each_member's_sign": {"agree": 2, "disagree": 0}, "on_each_pair's_order": {"agree": 1, "disagree": 0}}, "all methods": {"on_each_member's_sign": {"agree": 2, "disagree": 0}, "on_each_pair's_order": {"agree": 1, "disagree": 0}}, "HSE06-D3(BJ) against r²SCAN+rVV10": {"on_each_member's_sign": {"agree": 2, "disagree": 0}, "on_each_pair's_order": {"agree": 1, "disagree": 0}, "mean_difference": -0.03, "mean_absolute_difference_as_percent_of_the_mean_size": 1.0, "mean_absolute_difference_in_changes_between_members_as_percent_of_their_mean_size": 2.2}, "rev-vdW-DF2 against r²SCAN+rVV10": {"on_each_member's_sign": {"agree": 2, "disagree": 0}, "on_each_pair's_order": {"agree": 1, "disagree": 0}, "mean_difference": -0.675, "mean_absolute_difference_as_percent_of_the_mean_size": 23.5, "mean_absolute_difference_in_changes_between_members_as_percent_of_their_mean_size": 1.1}, "RPBE against r²SCAN+rVV10": {"on_each_member's_sign": {"agree": 2, "disagree": 0}, "on_each_pair's_order": {"agree": 1, "disagree": 0}, "mean_difference": -1.4, "mean_absolute_difference_as_percent_of_the_mean_size": 48.5, "mean_absolute_difference_in_changes_between_members_as_percent_of_their_mean_size": 10.1}, "ωB97M-V on a cluster against r²SCAN+rVV10": {"on_each_member's_sign": {"agree": 2, "disagree": 0}, "on_each_pair's_order": {"agree": 1, "disagree": 0}, "mean_difference": -0.19, "mean_absolute_difference_as_percent_of_the_mean_size": 6.6, "mean_absolute_difference_in_changes_between_members_as_percent_of_their_mean_size": 15.7}}}]}